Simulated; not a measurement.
{"formula": "SnTe2", "space_group": "P-3m1", "property": "one free layer's structure and bands, and the energy to peel it off the crystal", "method": {"name": "r²SCAN+rVV10", "program": "dft", "known_error": "In our tests its exfoliation energies lay within the wide scatter of measurements for three crystals and 35% under the one measurement for a fourth, and of gapless layers only graphene has been compared, whose work function it put 0.3 eV too low."}, "notes": ["The layer's values leave out spin–orbit coupling.", "The shortest contact between the crystal's layers is Te–Te.", "The layer was relaxed with about 14 Å of vacuum between its images, keeping its symmetry, and wasn't tested for distortions or unstable vibrations. Its cell is converged to about 0.3% by its stress, with any steps made between relaxations in fixed cells.", "The space group and the ground state are the bulk crystal's, as are the sizes of the errors in the later notes, though their warnings about the method hold for the layer too."], "caution": "The crystal's structure or ground state is in some doubt; see the notes after the results.", "values": {"exfoliation_energy_meV_per_Å2": 18.9, "exfoliation_energy_meV_per_atom": 94, "layer_band_gap_eV": 0.0, "layer_work_function_eV": 5.33, "layer_magnetic_order": "none", "layer_thickness_between_outermost_nuclei_Å": 3.5, "layer_strain_when_freed_percent": -1.0, "layer_spacing_in_the_crystal_Å": 6.51, "shortest_contact_between_layers_Å": 3.86}, "structure": {"free_layer": {"layer_group_in_its_standard_setting": "p-3m1", "cell": {"a": 4.097, "b": 4.097, "gamma": 120.0}, "columns": ["element", "x", "y", "height_Å"], "atoms": [["Sn", 0.0, 0.0, 0.0], ["Te", 0.3333, 0.6667, -1.749], ["Te", 0.6667, 0.3333, 1.749]], "relaxed_in": "r²SCAN+rVV10"}, "bulk_crystal": {"cell": {"a": 4.14, "c": 6.513}, "sites": [["Sn", "1a", 0, 0, 0], ["Te", "2d", "1/3", "2/3", 0.2678]], "relaxed_in": "r²SCAN+rVV10", "starting_structure": "a calculated one from the Alexandria database"}}, "ground_state": {"method": "r²SCAN+rVV10", "program": "dft", "energy_above_hull_meV_per_atom": 50, "magnetic_order": "none"}, "notes_on_the_results": {"notes": ["The layer's bands touch or nearly do, so in this method any gap is under 0.05 eV.", "The remaining notes are on the crystal's structure and ground state.", "The crystal's relaxation moved far from the starting structure.", "Another structure of this formula, one built by analogy with a form of SnS₂, in space group P6_3mc, lies 8 meV per atom below the crystal."]}, "run_times": {"this_property": ["r²SCAN+rVV10 single point, 6 runs (3 atoms): from 9 s (196 k-points, cell with vacuum) to 26 s (1,960 k-points) on 4 vCPUs (AMD EPYC), summing to 97 s.", "r²SCAN+rVV10 single point (3 atoms, 1,960 k-points): 12 s on 16 vCPUs (AMD EPYC).", "r²SCAN+rVV10 relaxation in a fixed cell, 3 runs (3 atoms, 196 k-points, cell with vacuum, 4 steps): 10 to 14 s each on 4 vCPUs (AMD EPYC), summing to 35 s.", "r²SCAN+rVV10 single point with band energies (3 atoms, 196 k-points, bands at 115 k-points, cell with vacuum): 15 s on 4 vCPUs (AMD EPYC).", "Together these used 13 vCPU-minutes."]}}